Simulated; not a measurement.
{"formula": "CoRu3", "space_group": "P-6m2", "property": "dilute substitutional solute", "of": {"solute": "Nb"}, "method": {"name": "r²SCAN supercell, relaxed in a fixed cell and corrected for its strain", "program": "our DFT code", "known_error": "In pure non-magnetic metals, plain r²SCAN missed 22 measured heats of solution by 0.13 eV on average and up to 0.5, 32 changes of volume by 0.6 Å³ and up to 3.8, with transition metals' the worst, and 18 bindings with a vacancy by 0.07 eV and up to 0.2, and all three heats at saturation were 0.3 to 0.7 eV too high; no compound was checked; no magnet was checked in this functional."}, "notes": ["One atom of Nb took the place of one of Co or Ru in a ferromagnetic supercell of 48 atoms that repeats every 9.3 Å, and the atoms were relaxed in the fixed cell. Each of three unlike sites was calculated.", "No site between the atoms was calculated. Each relaxation kept its starting symmetry, so a lower form with less would have been missed. Zero-point motion and the entropy of vibrations are left out.", "An element's sites are numbered in the order in which the structure lists them.", "The remaining notes are on the crystal's structure and ground state.", "r²SCAN puts the magnetic metals Cr, Fe and Co too low in energy beside many of their compounds, so one that has been made can seem unstable, most of all where that element is among its competing phases.", "r²SCAN can give a metal moments that are too large, or that the real one lacks, and can choose the wrong order."], "structure": {"cell": {"a": 2.677, "c": 8.337}, "sites": [["Co", "1a", 0, 0, 0], ["Ru", "1b", 0, 0, 0.5], ["Ru", "2h", "1/3", "2/3", 0.2462]], "relaxed_in": "r²SCAN", "starting_structure": "an ordered model of a disordered alloy, made by putting other elements into a structure from the Materials Project or the Crystallography Open Database and relaxing it with the learned potential PET-OMat"}, "values": {"replaces": "Co", "heat_of_solution_from_its_element_eV": -1.0, "chemical_potential_of_the_replaced_atom_for_that_heat_from_its_element_eV": 0.0, "heat_of_solution_at_saturation_eV": -0.22, "change_of_volume_Å3_per_solute_atom": 6.2, "solute_moment_μB": -0.1}, "ground_state": {"method": "r²SCAN", "program": "our DFT code", "energy_above_hull_meV_per_atom": 108, "magnetic_order": "ferromagnetic"}, "repeats": [{"of": "a solute", "report": ["Nb as a solute, by VASP in r²SCAN, with the atoms where our DFT code left them, and our DFT code's values in brackets: its heat of solution is −1.02 eV (−1.00), its heat at saturation is −0.24 eV (−0.22) and it changes the volume by 6.0 Å³ (6.2).", "Only the sites that gave those values were repeated. The repeat keeps the first calculation's atoms and supercell, so it doesn't show whether a lower form was missed, or test the supercell's size. It takes the first calculation's corrections for finer k-points and for the cell's swelling, its bulk modulus, and its chemical potentials as counted from the elements."], "run_times": {"this_calculation": ["Our DFT code, r²SCAN single point (4 atoms, 324 k-points, spin-polarised): 11 s on 4 vCPUs (AMD EPYC)."]}}], "notes_on_the_results": {"notes": ["Its heat of solution on Co is −1.00 eV, counted from bcc Nb (space group Im-3m), so dissolving it gives off heat. That is for the growth of the host that favours the solute most, with a chemical potential, counted from the element at 0 K, of 0.00 eV for Co, in equilibrium with elemental Ru. It would be −0.50 eV on Ru1 and −0.41 eV on Ru2, in the growth that favours each. At saturation the heat on Co is −0.22 eV, with chemical potentials, counted from the elements at 0 K, of −0.78 eV for Nb and 0.00 eV for Co, in equilibrium with elemental Ru and solid Nb₃Ru₅ from our own calculations. That heat depends on how stable solid Nb₃Ru₅ really is, for which only a predicted structure was used. With little or no cost even then, it may dissolve far beyond the dilute limit, or form a compound that isn't listed. The host lies 108 meV per atom above its competing phases, which set the chemical potentials. Its own atoms' are on average that much higher, and one element's may be several times that, which would shift the heats.", "Relaxing moves the nearest atoms: 6 Ru by 0.04 Å outwards on average; 6 Co by 0.08 Å outwards on average. By the cell's stress and the host's bulk modulus, each atom of Nb would swell the crystal by 6.2 Å³, or 48% of a mean atom's volume. For the fixed cell's strain, 0.04 eV has been taken off its energy there. The Nb has a moment of 0.13 μB, against the host's. It changes the crystal's net moment by −2.32 μB."]}, "run_times": {"this_property": ["Our DFT code, r²SCAN single point, 12 runs (spin-polarised): from 42 s (48 atoms, 3×3×3 k-mesh) to 4.8 min (48 atoms, 245 k-points) on 16 vCPUs (AMD EPYC), summing to 21 min.", "Our DFT code, r²SCAN relaxation in a fixed cell, 6 runs (48 atoms, 3×3×3 k-mesh, spin-polarised): from 59 s to 2.5 min (both of those: 4 steps) on 16 vCPUs, summing to 9.5 min.", "Its runs, timed or not, include those on the perfect crystal, but not any shared ones behind its elements' energies and its competing phases."]}}